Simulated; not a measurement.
{"formula": "Sr3NiAg", "space_group": "C2/m", "property": "a calculation that gave no result", "of": {"calculation": "the spins' linear response", "settings": {"transition": "Curie", "functional": "r2SCAN"}}, "method": {"name": "the spins' linear response, for the crystal as relaxed in r²SCAN", "program": "dft"}, "caution": "The crystal's structure or ground state is in some doubt; see the notes after the results.", "structure": {"cell": {"a": 18.255, "b": 4.177, "c": 9.503, "beta": 100.22}, "sites": [["Sr", "4i", 0.0624, 0, 0.3357], ["Sr", "4i", 0.2227, 0, 0.7086], ["Sr", "4i", 0.394, 0, 0.0419], ["Ni", "4i", 0.2352, 0, 0.0307], ["Ag", "4i", 0.4297, 0, 0.3986]], "relaxed_in": "r²SCAN", "starting_structure": "a calculated one from the Alexandria database"}, "ground_state": {"method": "r²SCAN", "program": "dft", "energy_above_hull_meV_per_atom": 48, "magnetic_order": "ferromagnetic", "kind_of_order_is_decided_in_this_method": false}, "notes_on_the_results": {"notes": ["The calculation in r²SCAN gave no ordering temperature. The response couldn't be completed, as happens where a moment dies on the finer mesh or the state is unstable, so there are no values.", "The remaining notes are on the crystal's structure and ground state.", "The crystal's relaxation moved far from the starting structure.", "The magnetic order is undecided, since the lowest states are too close to rank with confidence. DFT often gives a metal weak moments that the real one lacks, so this one's may not be real."]}, "run_times": {"this_calculation": ["r²SCAN single point (10 atoms, 60 k-points, spin-polarised, light settings): 35 s on 4 vCPUs (AMD EPYC).", "r²SCAN single point with exchange couplings, stopped by an error (10 atoms, 288 k-points, spin-polarised): 9.5 min on 16 vCPUs (AMD EPYC).", "Together these used 2.6 vCPU-hours."]}}